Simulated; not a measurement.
{"formula": "C24H26N4Ni2O16", "space_group": "P-1", "property": "relaxed structure and formation energy", "method": {"name": "r²SCAN+rVV10", "program": "dft", "known_error": "On molecular and organic crystals with hydrogen in our tests, none with a Hubbard U, it put 14 formation energies 0.1 eV per atom below their measured enthalpies, and made volumes 5% too small, on average. Its competing phases and elements may have used any of our builds. Put on one zero, their energies agreed within 0.13 meV per atom in nine of ten, but about one magnetic run in fifty ended in another state."}, "notes": ["The hull is built from a list of measured and predicted phases of these elements, in the same method. Most of those were relaxed by a learned potential and then loosely by DFT, which in a few left the potential's cell as it was.", "In our tests the cohesive energies of 22 transition metals missed by 0.4 eV per atom on average, and a compound carries its elements' errors in proportion.", "The formation energy leaves out zero-point energy, which matters with so much hydrogen.", "An organic compound can lie far above the hull and still keep, since its bonds change only over high barriers.", "The groups are judged by their atoms' distances, and leave out bonds to metals.", "A label such as N1 counts that element's sites, in the structure's order.", "The formation energy is relative to N₂ molecules, H₂ molecules, ferromagnetic fcc Ni, graphite and O₂ molecules.", "Our list of phases has no other structure of this formula, so none was compared.", "Without a U, the gap in r²SCAN+rVV10 of a compound with moments on an open d shell can be several times too narrow.", "r²SCAN+rVV10 can choose the wrong magnetic order, or give one to a crystal that really has none."], "structure": {"cell": {"a": 7.53, "b": 10.08, "c": 10.686, "alpha": 105.96, "beta": 105.54, "gamma": 109.29}, "sites": [["N", "2i", 0.0751, 0.2577, 0.2061], ["N", "2i", 0.3969, 0.9107, 0.6601], ["H", "2i", 0.0223, 0.3835, 0.7067], ["H", "2i", 0.0788, 0.049, 0.7445], ["H", "2i", 0.1362, 0.8937, 0.3447], ["H", "2i", 0.1904, 0.5857, 0.9557], ["H", "2i", 0.1985, 0.5725, 0.483], ["H", "2i", 0.1649, 0.2684, 0.9363], ["H", "2i", 0.3577, 0.9884, 0.8467], ["H", "2i", 0.3733, 0.3325, 0.9138], ["H", "2i", 0.4056, 0.8329, 0.4631], ["H", "2i", 0.4121, 0.5951, 0.7122], ["H", "2i", 0.4018, 0.5225, 0.1163], ["H", "2i", 0.4528, 0.3662, 0.7283], ["H", "2i", 0.4475, 0.3072, 0.1239], ["Ni", "2i", 0.3653, 0.127, 0.2469], ["C", "2i", -0.0045, 0.4847, 0.7317], ["C", "2i", 0.0546, 0.7247, 0.8974], ["C", "2i", 0.0815, 0.9806, 0.5335], ["C", "2i", 0.0885, 0.5956, 0.8692], ["C", "2i", 0.1269, 0.4914, 0.3737], ["C", "2i", 0.1475, 1.0047, 0.6767], ["C", "2i", 0.1581, 0.8575, 0.0395], ["C", "2i", 0.1641, 0.3624, 0.3435], ["C", "2i", 0.1768, 0.9168, 0.456], ["C", "2i", 0.2963, 0.338, 0.4605], ["C", "2i", 0.304, 0.9694, 0.7356], ["C", "2i", 0.3306, 0.8833, 0.5217], ["O", "2i", 0.0987, 0.8428, 0.1359], ["O", "2i", 0.1002, 0.1328, 0.1648], ["O", "2i", 0.302, 0.9753, 0.0534], ["O", "2i", 0.318, 0.4112, 0.5833], ["O", "2i", 0.3132, 0.3334, 0.9859], ["O", "2i", 0.3785, 0.2491, 0.433], ["O", "2i", 0.4781, 0.6316, 0.1789], ["O", "2i", 0.4698, 0.6965, 0.7888]], "relaxed_in": "r²SCAN+rVV10", "before_relaxation": {"source": "a measured one from the Crystallography Open Database", "space_group": "P-1", "cell": {"a": 7.579, "b": 10.479, "c": 11.026, "alpha": 109.3, "beta": 107.27, "gamma": 104.03}, "sites": [["N", "2i", 0.0701, 0.2588, 0.2054], ["N", "2i", 0.4004, 0.9065, 0.6563], ["H", "2i", 0.026, 0.4032, 0.7197], ["H", "2i", 0.0765, 0.0316, 0.7251], ["H", "2i", 0.1474, 0.9045, 0.3643], ["H", "2i", 0.1735, 0.5864, 0.9465], ["H", "2i", 0.1757, 0.5632, 0.4606], ["H", "2i", 0.198, 0.285, 0.937], ["H", "2i", 0.3382, 0.9733, 0.8213], ["H", "2i", 0.373, 0.326, 0.923], ["H", "2i", 0.4028, 0.845, 0.4685], ["H", "2i", 0.417, 0.6177, 0.729], ["H", "2i", 0.421, 0.5456, 0.137], ["H", "2i", 0.455, 0.354, 0.7303], ["H", "2i", 0.465, 0.297, 0.1244], ["Ni", "2i", 0.3577, 0.1274, 0.25], ["C", "2i", 0.0032, 0.4896, 0.7387], ["C", "2i", 0.0551, 0.7258, 0.9012], ["C", "2i", 0.0829, 0.9794, 0.5328], ["C", "2i", 0.0904, 0.5985, 0.8736], ["C", "2i", 0.1189, 0.4906, 0.3686], ["C", "2i", 0.1428, 0.9961, 0.6713], ["C", "2i", 0.1447, 0.8513, 0.0462], ["C", "2i", 0.1574, 0.3641, 0.3408], ["C", "2i", 0.1841, 0.9204, 0.458], ["C", "2i", 0.2931, 0.3435, 0.4592], ["C", "2i", 0.2998, 0.96, 0.7283], ["C", "2i", 0.3383, 0.8853, 0.5215], ["O", "2i", 0.0767, 0.8333, 0.1306], ["O", "2i", 0.096, 0.1325, 0.1682], ["O", "2i", 0.2846, 0.9621, 0.0694], ["O", "2i", 0.3081, 0.4154, 0.578], ["O", "2i", 0.3167, 0.3451, 0.9791], ["O", "2i", 0.3842, 0.2593, 0.4327], ["O", "2i", 0.4732, 0.6361, 0.1894], ["O", "2i", 0.4765, 0.7033, 0.7959]]}}, "values": {"formation_energy_eV_per_atom": -0.487, "energy_above_hull_meV_per_atom": 219, "cohesive_energy_eV_per_atom": 4.94, "band_gap_eV": 2.11, "gap_is_direct": true, "least_direct_gap_eV": 2.11, "density_g_per_cm3": 1.83, "volume_Å3_per_atom": 9.39, "magnetic_order": "antiferromagnetic", "kind_of_order_is_decided_in_this_method": true, "net_moment_μB_per_formula_unit": 0.0, "covalent_groups_of_non_metals_per_formula_unit": {"C7H3NO5": 2, "C10H8N2": 1, "H2O": 6}, "dimensions_of_bonding": 1, "is_polar": false, "nearest_neighbours_Å": {"H–O": 0.98, "H–C": 1.08, "C–O": 1.25, "N–O": 1.31, "N–C": 1.34, "C–C": 1.38, "Ni–O": 1.98}, "neighbours": {"N1": "1 O at 1.31 Å and 2 C at 1.36 and 1.37 Å", "N2": "2 C at 1.34 Å (118° apart) and 1 Ni at 2.01 Å", "H1, H2, H3, H4, H5, H7 and H9": "1 C at 1.08 Å", "H6, H8, H10 and H13": "1 O at 0.98 to 0.99 Å, facing 1 O at 1.69 to 1.74 Å (O–H···O 167 to 176°)", "H11 and H12": "1 O at 0.98 Å, facing 1 O at 1.79 to 1.87 Å (O–H···O 164 to 166°)", "Ni": "5 O (4 at 1.98 to 2.02 and 1 at 2.59 Å) and 1 N at 2.01 Å", "C1, C4, C5, C6 and C9": "1 H at 1.08 Å and 2 C at 1.38 to 1.40 Å (C–C–C 119 to 121°)", "C2 and C8": "1 N at 1.36 to 1.37 Å and 2 C at 1.38 to 1.51 Å", "C3": "3 C (2 at 1.40 and 1 at 1.47 Å)", "C7 and C10": "2 O at 1.25 to 1.26 Å (123 to 125° apart) and 1 C at 1.50 to 1.51 Å", "C11 and C12": "1 H at 1.08 Å, 1 N at 1.34 Å and 1 C at 1.38 Å (N–C–C 123°)", "O1": "1 C at 1.25 Å and 1 Ni at 2.59 Å (C–O–Ni 77°)", "O2": "1 N at 1.31 Å and 1 Ni at 1.98 Å (N–O–Ni 122°)", "O3 and O6": "1 C at 1.25 to 1.26 Å and 1 Ni at 1.99 to 2.02 Å (C–O–Ni 102 to 129°)", "O4": "1 C at 1.25 Å", "O5 and O7": "2 H at 0.98 to 0.99 Å (105 to 108° apart)", "O8": "2 H at 0.98 and 0.99 Å (108° apart) and 1 Ni at 2.00 Å"}, "shortest_distances_of_other_pairs_Å": {"Ni–C": 2.6}, "lowest_mixture_of_other_formulas": [{"formula": "(NH4)2CO3·H2O", "space_group": "Pnma", "share_of_atoms": 0.472, "formation_energy_eV_per_atom": -0.855, "structure_is_from": "OQMD"}, {"formula": "C", "share_of_atoms": 0.285}, {"formula": "H2O", "space_group": "R-3", "share_of_atoms": 0.104, "formation_energy_eV_per_atom": -1.067, "structure_is_from": "the Materials Project"}, {"formula": "NiCO3", "space_group": "R-3c", "share_of_atoms": 0.104, "formation_energy_eV_per_atom": -1.456, "structure_is_from": "the Materials Project"}, {"formula": "Ni(OH)2", "space_group": "Cm", "share_of_atoms": 0.035, "formation_energy_eV_per_atom": -1.135, "structure_is_from": "OQMD"}], "energy_above_that_mixture_meV_per_atom": 219}, "measured": ["Measured at 298 K: a = 7.579 Å, b = 10.479 Å, c = 11.026 Å, α = 109.30°, β = 107.27° and γ = 104.03° (Zeitschrift für Kristallographie - New Crystal Structures 223, 175, 2008; COD 8102285). The relaxed volume is 7.5% smaller. In the measured cell, the relaxed fractional coordinates put every atom within 0.30 Å of its measured place."], "notes_on_the_results": {"notes": ["DFT reaches this structure both by itself and after a learned potential has taken the relaxation's first steps. No distortion of lower symmetry was looked for, except any that an order of spins or orbitals brings, so the crystal may be unstable against one.", "The lowest orders that were compared lie within 1 meV per magnetic atom of each other, so in this method the crystal would order only below about 10 K, if at all, unless other pairs of spins couple more strongly.", "Its volume ends 7% smaller than in the measured structure from which it began. The calculation leaves out thermal and zero-point expansion.", "The strongest bonds, judged by their lengths, form chains and separate H₂O groups, and the shortest contact between those is H–O at 1.69 Å. Between atoms other than H it is O–O at 2.68 Å.", "The band gap is direct, at a point near k = (−0.35, 0.41, 0.06). The valence bands are as high at the zone-boundary point k = (0.5, 0, −0.5), to within 0.01 eV. The conduction bands are as low at a point near k = (−0.28, 0.39, 0.15), to within 0.01 eV. Here k is in the reciprocal axes of the conventional cell."]}, "run_times": {"relaxation_and_ground_state": ["The learned potential PET-OMat, first guess at the structure, which DFT may not use (72 atoms): 44 s on 4 vCPUs (AMD EPYC).", "r²SCAN+rVV10 single point, 31 runs: from 10 s (72 atoms, 12 k-points, light settings) to 37 s (72 atoms, 36 k-points, spin-polarised, light settings) on 16 vCPUs (AMD EPYC), summing to 9.8 min.", "r²SCAN+rVV10 relaxation, 8 runs (spin-polarised): from 12 s (72 atoms, 12 k-points, 2 steps) to 3.5 min (144 atoms, 8 k-points, 15 steps) on 16 vCPUs (AMD EPYC), summing to 10 min.", "r²SCAN+rVV10 single point with band energies, 3 runs (72 atoms, 72 k-points, spin-polarised): from 2.8 min (bands at 60 k-points) to 3.3 min (bands at 66 k-points) on 16 vCPUs (AMD EPYC), summing to 9.2 min.", "Together these used 7.8 vCPU-hours."]}}